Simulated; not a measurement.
{"formula": "SrCu2Sb2", "space_group": "P4/nmm", "property": "orbital make-up of the electronic states", "method": {"name": "r²SCAN, with Löwdin's projections of the states", "program": "our DFT code", "known_error": "In our tests on 61 crystals, our DFT code and VASP agreed within 0.05 eV on a centre and 1 point on a share nine times in ten, but another choice of orbitals often changes a share by 10 to 60% of itself, and typically moves a centre by 0.1 eV, or by 0.3 for an early metal's d and 0.7 for a metal's p."}, "notes": ["Our DFT code projects the states on free atoms' orbitals, made orthogonal by Löwdin's method, and our own script averages over energy, so counts and shares are approximate.", "A shell's centre is the mean energy of the middle 80% of its filled states, over all its element's atoms, and its marks are the means around their 10% and 90% points. Its count includes its share of the bonds, so a formally empty shell has one too.", "Energies are from the Fermi level, and states are counted down to −12 eV, or −17 for Sb 5s and Sb 5p. A shell may have gaps between its marks, so its centre is a mean and needn't be a level. Weight in a distant band can pull a mark far out, and the centre too.", "Densities of states are of both spins, and are converged to about 5%, except beside narrow peaks and in dips. Those at the Fermi level are averaged over about 0.1 eV, so beside a steep edge they take in its tail.", "The rest of the states lies in shells that aren't named, such as most elements' outer s, or in no orbital, as between the atoms. Most metals' empty p shells aren't projected on, so their neighbours' counts and shares take in part of that weight.", "The empty d shell of Sr is projected on for the shares, and not for the counts.", "The d shell of Sr is wide enough to take in part of the neighbours' states, so its weight at the Fermi level can be too high.", "These states are calculated without spin–orbit coupling, which would split Sb 5p."], "caution": "The crystal's structure or ground state is in some doubt; see the notes after the results.", "structure": {"origin_choice": 2, "cell": {"a": 4.557, "c": 10.798}, "sites": [["Sr", "2c", 0.25, 0.25, 0.2372], ["Cu", "2a", 0.75, 0.25, 0], ["Cu", "2c", 0.25, 0.25, 0.6328], ["Sb", "2b", 0.75, 0.25, 0.5], ["Sb", "2c", 0.25, 0.25, 0.8708]], "relaxed_in": "r²SCAN", "starting_structure": "a calculated one from the Materials Project"}, "values": {"filled_shells": {"Cu 3d": {"electrons_per_atom": 9.8, "centre_eV": -3.14, "lower_mark_eV": -4.0, "upper_mark_eV": -2.1}, "Sb 5s": {"electrons_per_atom": 1.7, "centre_eV": -9.61, "lower_mark_eV": -11.4, "upper_mark_eV": -4.0}, "Sb 5p": {"electrons_per_atom": 4.1, "centre_eV": -3.19, "lower_mark_eV": -5.7, "upper_mark_eV": -0.7}}, "states_at_the_fermi_level_per_eV_per_atom": 0.29, "mean_states_per_eV_per_atom_in_ranges_from_the_fermi_level": {"−1.5 to 0 eV": 0.45, "−0.3 to 0 eV": 0.35, "0 to 0.3 eV": 0.24, "0 to 1.5 eV": 0.16}, "shares_at_the_fermi_level_percent": {"Sb 5p": 58, "Cu 3d": 19, "Sr 4d": 12, "Sb 5s": 4, "the rest": 7}, "states_at_the_fermi_level_per_eV_per_atom_of_its_element": {"Sr 4d": 0.17, "Cu 3d": 0.13, "Sb 5s": 0.032, "Sb 5p": 0.42}}, "ground_state": {"method": "r²SCAN", "program": "our DFT code", "energy_above_hull_meV_per_atom": 0, "magnetic_order": "none"}, "notes_on_the_results": {"notes": ["Within 1.5 eV of the Fermi level the density of states, per eV and atom and averaged over about 0.1 eV, is highest (0.60) at −1.40 eV. Within 1.5 eV of the Fermi level it is lowest (0.11) at +0.65 eV.", "The remaining notes are on the crystal's structure and ground state.", "Learned potentials relaxed some other structures of this formula and put them higher, and DFT didn't calculate them, so one may still be lower."]}, "run_times": {"this_property": ["Our DFT code, r²SCAN single point with density of states, 2 runs (10 atoms, 256 k-points, 1,350-point k-mesh for the density of states): 21 to 49 s each on 16 vCPUs.", "Of these, the runs added for the analysis of the shells used 5.6 vCPU-minutes.", "Of these, the runs added for the analysis of the Fermi level used 13 vCPU-minutes."]}}